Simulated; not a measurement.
{"formula": "AgCuTiTe3", "space_group": "C2/m", "property": "Seebeck coefficient against doping and temperature", "of": {"carriers": "electrons"}, "method": {"name": "Boltzmann equation at a constant relaxation time, on HSE06's bands with spin–orbit coupling, as our own script fitted them to its levels and r²SCAN's", "program": "The DFT code and BoltzTraP2 26.3.1", "known_error": "In our tests on five undoped semimetals at 300 K, it had the wrong sign in two, and missed the measured coefficients by 8 to 79 μV/K, while it gave another, Fe₂VAl, a false gap of about 1 eV. In later tests with the DFT code on ScAs and WSi₂, whose bands overlap by over 1 eV, it had the right signs, and missed their small coefficients by up to 7 μV/K. In our tests on 16 doped crystals with gaps under 1 eV in r²SCAN, it missed 66 measured coefficients by 20 μV/K in the median, and nine in ten by under 70. Our checks add no k-points between the lines that a note describes, so a value can occasionally be off by several times what they show, above all where many bands cross near an edge, as in a supercell."}, "notes": ["The undoped values hang on the gap, and the coefficient above all on the assumption that electrons and holes have the same relaxation time. At 300 K they hold only for a perfect crystal, since a real one's defects can outnumber so few carriers.", "Each mass is that of one parabolic band with as many electrons and the same conductivity or Seebeck coefficient. Those are of the electrons alone, and count the undoped crystal's own among them.", "The values without an axis are for grains of all orientations side by side. In so low a symmetry the axes are the conductivity's principal ones, which are found anew at each doping and temperature.", "While one sign of carrier conducts, the coefficient depends on how the relaxation time changes with energy, and not on its length. The second set of values has scattering in proportion to the density of states, which in doped crystals missed measurements by more, nearly always falling short, and sometimes had the wrong sign.", "The highest power factor is sought among the dopings of 10¹⁷ to 10²¹ per cm³ that give the coefficient the carriers' own sign, and leave the Fermi level within 0.5 eV of the gap.", "Doping only moves the Fermi level in the static crystal's bands, which is crude at 10²¹ per cm³. Phonon drag and polarons are left out, and whether the crystal can be so doped or so heated isn't calculated.", "The remaining notes are on the crystal's structure and ground state.", "r²SCAN+rVV10 puts Cu's and Ag's filled d levels too high, so such a compound's gap is typically 0.6 to 1.1 eV too narrow, and can close."], "caution": "Some of these results are doubtful; see the notes after them.", "values": {"net_doping_per_cm3": [1e+18, 1e+19, 1e+20, 1e+21], "seebeck_coefficient_microvolt_per_K": {"300 K": [-570, -371, -174, -20], "600 K": [-36, -385, -234, -50], "900 K": [54, -59, -249, -84]}, "seebeck_coefficient_with_scattering_by_density_of_states_microvolt_per_K": {"300 K": [-555, -357, -159, 0], "600 K": [-11, -358, -209, -11], "900 K": [51, -48, -216, -33]}, "seebeck_coefficient_by_axis_microvolt_per_K": {"best conducting": {"300 K": [-569, -371, -174, -21], "600 K": [-133, -397, -234, -44], "900 K": [-6, -116, -249, -70]}, "second": {"300 K": [-571, -373, -174, -15], "600 K": [55, -396, -231, -50], "900 K": [149, -38, -254, -90]}, "third": {"300 K": [-568, -372, -178, -31], "600 K": [80, -281, -241, -86], "900 K": [55, 67, -231, -136]}}, "conductivity_over_relaxation_time_1e18_per_ohm_m_s": {"300 K": [0.027, 0.27, 2.8, 25], "600 K": [0.12, 0.3, 2.8, 22], "900 K": [0.81, 0.82, 2.6, 19]}, "conductivity_over_relaxation_time_by_axis_1e18_per_ohm_m_s": {"best conducting": {"300 K": [0.048, 0.48, 5.0, 45], "600 K": [0.18, 0.52, 5.0, 39], "900 K": [1.2, 1.3, 4.5, 32]}, "second": {"300 K": [0.026, 0.26, 2.7, 23], "600 K": [0.11, 0.28, 2.6, 20], "900 K": [0.76, 0.72, 2.4, 18]}, "third": {"300 K": [0.0075, 0.075, 0.78, 7.3], "600 K": [0.066, 0.094, 0.8, 7.2], "900 K": [0.47, 0.45, 0.84, 7.0]}}, "undoped_seebeck_coefficient_microvolt_per_K": {"300 K": 277, "600 K": 101, "900 K": 66}, "undoped_seebeck_coefficient_with_scattering_by_density_of_states_microvolt_per_K": {"300 K": 349, "600 K": 117, "900 K": 62}, "undoped_seebeck_coefficient_by_axis_microvolt_per_K": {"best conducting": {"300 K": 144, "600 K": 3, "900 K": 7}, "second": {"300 K": 557, "600 K": 263, "900 K": 166}, "third": {"300 K": 143, "600 K": 75, "900 K": 56}}, "undoped_conductivity_over_relaxation_time_1e18_per_ohm_m_s": {"300 K": 0.00061, "600 K": 0.12, "900 K": 0.81}, "undoped_conductivity_over_relaxation_time_by_axis_1e18_per_ohm_m_s": {"best conducting": {"300 K": 0.0009, "600 K": 0.17, "900 K": 1.2}, "second": {"300 K": 0.00059, "600 K": 0.12, "900 K": 0.77}, "third": {"300 K": 0.00033, "600 K": 0.068, "900 K": 0.47}}, "undoped_carriers_of_each_sign_per_cm3": {"300 K": 7800000000000000.0, "600 K": 1.7e+18, "900 K": 1.3e+19}, "fermi_level_above_the_conduction_band_bottom_eV": {"300 K": [-0.11, -0.05, 0.03, 0.24], "600 K": [-0.22, -0.14, -0.01, 0.22], "900 K": [-0.23, -0.21, -0.07, 0.19]}, "conductivity_mass_in_electron_masses": {"300 K": [1.0, 1.0, 1.0, 1.1], "600 K": [1.0, 1.0, 1.0, 1.3], "900 K": [1.1, 1.1, 1.1, 1.5]}, "seebeck_mass_in_electron_masses": {"300 K": [1.8, 1.8, 1.6, 0.66], "600 K": [1.4, 1.4, 1.4, 0.85], "900 K": [1.3, 1.3, 1.2, 0.98]}, "highest_power_factor_over_relaxation_time_1e10_W_per_m_K2_s": {"300 K": 8.7, "600 K": 17, "900 K": 22}, "doping_at_that_power_factor_per_cm3": {"300 K": 1e+20, "600 K": 2e+20, "900 K": 3e+20}, "seebeck_coefficient_at_that_power_factor_microvolt_per_K": {"300 K": -155, "600 K": -169, "900 K": -173}, "gap_of_these_bands_eV": 0.46}, "structure": {"cell": {"a": 20.489, "b": 4.057, "c": 7.108, "beta": 94.46}, "sites": [["Ag", "4i", 0.0394, 0, 0.172], ["Cu", "4i", 0.283, 0, 0.5709], ["Ti", "4i", 0.3513, 0, 0.9276], ["Te", "4i", 0.0981, 0, 0.8376], ["Te", "4i", 0.2461, 0, 0.2107], ["Te", "4i", 0.4094, 0, 0.606]], "relaxed_in": "r²SCAN+rVV10", "starting_structure": "a calculated one, made by putting other elements into a structure from the Materials Project or the Crystallography Open Database and relaxing it with the learned potential PET-OMat"}, "ground_state": {"method": "r²SCAN+rVV10", "program": "dft", "energy_above_hull_meV_per_atom": 37, "magnetic_order": "none"}, "notes_on_the_results": {"notes": ["The bands are r²SCAN's, corrected by a fit to HSE06's own levels at 48 k-points. Near the edges the fit misses a point that is left out of it by about 12 meV, on average.", "The bands have a gap of 0.46 eV, against a gap of 0.11 eV in r²SCAN with spin–orbit coupling. HSE06 was made self-consistent on a thin k-mesh, which can widen a narrow gap by about 0.05 eV.", "Within 0.3 eV of their bottom, the conduction bands have minima at the zone-boundary point k = (0, 0, 0.5) (one valley). Here k is in the reciprocal axes of the conventional cell. Valleys with a barrier of under 15 meV between them count as one. Where two bands cross, the interpolation can make the crossing look like a valley.", "The sums count the calculated bands' states within 1.2 eV of the band edges, with BoltzTraP2's limit on the Fermi function's argument (fd._FD_XMAX) set to 60. For the second set, our script finds the mean squared velocity at each energy in bins of 0.005 meV, on up to eight randomly shifted k-meshes.", "BoltzTraP2 interpolated the bands from 1,456 k-points that symmetry leaves distinct, and misses further points near the edges by about 1 meV. The crystal's lattice planes lie up to 10.2 Å apart, so each k-point near a band edge was put on a line of 16 across the zone, at right angles to those planes. As a check, the sums were repeated with lines of half as many, and with a Fourier series that is smoother from one line to the next, each time with other random shifts. That changes the given tables of Seebeck coefficients and conductivities by 2% or less, with a coefficient's size taken as at least 86 μV/K and at most 500.", "The undoped crystal's own electrons and holes change the coefficient by 10 μV/K or more up to 10¹⁹ per cm³ at 600 K and up to 10²⁰ at 900 K, and the second set's often at heavier doping and lower temperature too. Those values, of which some even have their sign reversed, hang on the gap, and on giving electrons and holes the same relaxation time."]}, "run_times": {"this_property": ["r²SCAN single point, 2 runs (12 atoms): 17 s (36 k-points) and 23 s (144 k-points) on 4 vCPUs.", "r²SCAN single point with band energies, 5 runs (12 atoms, 100 k-points): from 22 s (bands at 55 k-points) to 38 s (bands at 131 k-points) on 4 vCPUs, summing to 2.5 min.", "r²SCAN+SOC single point with band energies, 25 runs (12 atoms, 60 k-points): from 14 s (bands at 14 k-points) to 5.3 min (bands at 73 k-points) on 16 vCPUs, summing to 43 min.", "Gaussian-process model of a hybrid's correction to the bands, 4 runs: 3 to 4 s each on 4 vCPUs (AMD EPYC), summing to 15 s.", "HSE06+SOC single point with band energies, 6 runs (12 atoms, 15 k-points, light settings): from 65 s to 4.0 min (both of those: bands at 6 k-points) on 32 vCPUs, summing to 12 min.", "BoltzTraP2, band interpolation and Boltzmann transport, 3 runs (12 atoms, 12 bands): from 11 s (735 irreducible k-points) to 21 s (1,456 irreducible k-points) on 4 vCPUs (AMD EPYC), summing to 51 s.", "BoltzTraP2, band interpolation and search for valleys (12 atoms, 12 bands, 368 irreducible k-points): 4 s on 4 vCPUs (AMD EPYC).", "Together these used 18 vCPU-hours."]}}